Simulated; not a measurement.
{"formula": "SrSO4", "space_group": "Pnma", "property": "surface energy and band edges", "of": {"face": "(1 0 0)", "termination": "O, with S at 1.31 Å, 2 O at 1.44 Å and Sr at 2.33 Å beneath it as cut"}, "method": {"name": "r²SCAN on a slab, with HSE06 for the band edges that are marked so", "program": "dft", "known_error": "In our tests on ten faces, ionisation energies were on average 0.4 eV off in HSE06 and 0.8 in r²SCAN, and up to 1.1 and 1.7 too low (MgO), and seven faces' affinities 0.3 and 0.4 eV off on average, and up to 0.9 and 1.2; the surface energy is untested."}, "notes": ["The band edges are the crystal's own, and leave out the face's states in the gap.", "The cut isn't flat, but goes round some atoms.", "The cut breaks 16.3 Sr–O (2.52 to 2.65 Å) bonds per nm², for the two new faces together.", "The slab is bare and stoichiometric. A learned potential (PET-OMat) chose its cut and starting positions, from which r²SCAN relaxed it, with its middle held. A reconstruction may have been missed.", "The remaining notes are on the crystal's structure and ground state.", "The gap in r²SCAN is typically 20 to 30% too narrow, by our tests."], "caution": "Some of these results are doubtful; see the notes after them.", "values": {"surface_energy_J_per_m2": 0.75, "ionisation_energy_eV": 9.38, "electron_affinity_eV": 2.4, "ionisation_energy_hse06_eV": 10.27, "electron_affinity_hse06_eV": 2.18, "gap_at_face_eV": 5.27, "filled_surface_states_above_valence_top_eV": 1.37, "empty_surface_states_below_conduction_bottom_eV": 0.34, "tensile_surface_stress_averaged_over_directions_N_per_m": 0.6, "outer_atoms_move_out_from_slab_middle_A": {"O": 0.18}}, "structure": {"cell": {"a": 8.361, "b": 5.353, "c": 6.883}, "sites": [["Sr", "4c", 0.1838, 0.25, 0.1572], ["S", "4c", 0.0629, 0.25, 0.6842], ["O", "4c", 0.1952, 0.25, 0.542], ["O", "4c", 0.4057, 0.25, 0.9095], ["O", "8d", 0.0781, 0.0249, 0.8104]], "relaxed_in": "r²SCAN", "starting_structure": "a measured one from the Crystallography Open Database", "slab": {"atoms": 72, "thickness_A": 25.1, "surface_cell": {"a": 5.35, "b": 6.88, "gamma": 90.0}}}, "ground_state": {"method": "r²SCAN", "program": "dft", "energy_above_hull_meV_per_atom": 0, "magnetic_order": "none"}, "notes_on_the_results": {"notes": ["The gap is wider than any in our tests, so the band edges may be off by more than in those.", "Another cut of this face gives 0.7 J/m²."]}, "run_times": {"this_property": ["The learned potential PET-OMat, first guess at the structure, which DFT may not use (24 atoms): 13 s on 4 vCPUs (AMD EPYC).", "The learned potential PET-OMat, screening and relaxations of candidate slabs, 3 runs (at most 128 atoms): from 3.5 min (1 face) to 26 min (12 faces) on 16 vCPUs, summing to 37 min.", "r²SCAN relaxation in a fixed cell, 8 runs (cell with vacuum): from 22 s (48 atoms, 9 k-points, 6 steps) to 2.5 min (144 atoms, 6 k-points, 12 steps) on 16 vCPUs (AMD EPYC), summing to 7.2 min.", "r²SCAN single point, 10 runs (cell with vacuum): from 12 s (48 atoms, 6 k-points) to 57 s (144 atoms, 6 k-points) on 16 vCPUs (AMD EPYC), summing to 4.8 min.", "r²SCAN single point, 5 runs: from 11 s (24 atoms, 36 k-points) to 57 s (48 atoms, 12 k-points, cell with vacuum) on 4 vCPUs (AMD EPYC), summing to 2.3 min.", "r²SCAN single point with band energies, 4 runs (cell with vacuum): from 77 s (72 atoms, 12 k-points, bands at 22 k-points) to 2.1 min (144 atoms, 6 k-points, bands at 14 k-points) on 16 vCPUs (AMD EPYC), summing to 7.2 min.", "r²SCAN single point with band energies, 2 runs (24 atoms, bands at 1 k-point): 11 s (24 k-points) and 11 s (36 k-points) on 4 vCPUs (AMD EPYC).", "HSE06 single point with band energies (24 atoms, 24 k-points, bands at 3 k-points): 18 s on 16 vCPUs (AMD EPYC).", "HSE06 single point, 4 runs (cell with vacuum): from 65 s (48 atoms, 6 k-points) to 87 s (96 atoms, 2 k-points) on 16 vCPUs (AMD EPYC), summing to 4.9 min.", "Together these used 16 vCPU-hours.", "These runs were for 4 cuts of its faces together."]}}